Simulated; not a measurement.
{"formula": "ScCu4Zn8", "space_group": "I4/mmm", "property": "electric field gradients and quadrupole couplings", "method": {"name": "r²SCAN", "program": "dft", "known_error": "In our tests on 74 crystals, 83 quadrupole couplings of various elements lay typically 10% from the measured ones, and within 25% four times in five, though small ones can be far off."}, "notes": ["The gradients are for atoms at rest. Vzz is the tensor's principal value of largest size. A coupling is the size of eQVzz/h, for the isotope's tabulated quadrupole moment Q (Stone, IAEA, INDC(NDS)-0833, 2021). A site's number counts its element's sites in the structure's order."], "caution": "Some of these results are doubtful; see the notes after them.", "structure": {"cell": {"a": 8.563, "c": 4.895}, "sites": [["Sc", "2a", 0, 0, 0], ["Cu", "8f", 0.25, 0.25, 0.25], ["Zn", "8i", 0.3454, 0, 0], ["Zn", "8j", 0.2852, 0.5, 0]], "relaxed_in": "r²SCAN", "starting_structure": "a calculated one from the Alexandria database"}, "values": {"sites": {"Sc": {"Vzz_1e21_V_per_m2": 0.98, "asymmetry": 0.0, "isotope": "45Sc", "quadrupole_coupling_size_MHz": 5.19, "highest_NQR_line_MHz": 1.11}, "Cu": {"Vzz_1e21_V_per_m2": -2.17, "asymmetry": 0.81, "Vzz_axis": "towards a neighbouring Cu", "isotope": "63Cu", "quadrupole_coupling_size_MHz": 11.6, "highest_NQR_line_MHz": 6.38}, "Zn1": {"Vzz_1e21_V_per_m2": -2.34, "asymmetry": 0.72, "isotope": "67Zn", "quadrupole_coupling_size_MHz": 6.89, "highest_NQR_line_MHz": 1.91}, "Zn2": {"Vzz_1e21_V_per_m2": -4.01, "asymmetry": 0.92, "isotope": "67Zn", "quadrupole_coupling_size_MHz": 11.8, "highest_NQR_line_MHz": 3.17}}}, "ground_state": {"method": "r²SCAN", "program": "dft", "energy_above_hull_meV_per_atom": 0, "magnetic_order": "none"}, "notes_on_the_results": {"notes": ["By Löwdin's projections, Cu's d orbitals hold 9.80 electrons, and dxy + dx²−y² − (dxz + dyz)/2 − dz² is +0.01, with z along the axis of Vzz. These counts move charge from anions to cations, so they compare only between sites with like neighbours, and to about 0.03 electron. A positive imbalance makes Vzz more positive, but uneven p orbitals, which aren't counted, often outweigh it.", "At Sc, Zn1 and Zn2, a coarser mesh of k-points may change the gradient by up to a quarter, or by 0.04 × 10²¹ V/m² where it is small.", "Where the asymmetry is near 1, Vzz's sign and axis say little."]}, "run_times": {"this_property": ["r²SCAN single point with electric field gradients (13 atoms, 1,215 k-points): 16 s on 16 vCPUs (AMD EPYC).", "r²SCAN single point with electric field gradients (13 atoms, 500 k-points): 26 s on 4 vCPUs (AMD EPYC).", "r²SCAN single point (13 atoms, 500 k-points): 50 s on 4 vCPUs (Intel Xeon).", "Together these used 9.3 vCPU-minutes."]}}